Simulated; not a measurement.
{"formula": "K3UO4", "space_group": "P2/c", "property": "magnetic ground state among collinear orders", "method": {"name": "r²SCAN+U (U = 1 eV on uranium)", "program": "dft", "known_error": "On oxides and halides of Ce and uranium we have tested it on only two measured magnets, which are too few to give its error."}, "notes": ["The moments are spins alone, and a site's is that within a sphere whose radius is about 0.4 of its atom's shortest bond.", "A label such as O1 counts that element's sites, in the structure's order.", "The values with spin–orbit coupling rest on a further run, with no atom moved and the spins started along c. All the others leave it out. A small change in an actinide's spin doesn't show that the coupling matters little.", "The moments on uranium are the spins alone, without the orbital moment, which opposes the spin and is usually as large or larger. The real moments on uranium, and their order, may be quite different, or they may vanish.", "In our tests on UO₂, CeO₂ and CeF₃, the gap in r²SCAN+U was about 1 to 3 eV too narrow (against the measured gaps in Chen and Kaltsoyannis, J. Phys. Chem. C 126, 11426, 2022; Lukens et al., Chemical Science, 2023; and Itoh et al., Journal of Luminescence, 2009).", "With spin–orbit coupling a gap in r²SCAN+U is usually too narrow, so it needn't be nearer the real one than the gap without."], "caution": "Some of these results are doubtful; see the notes after them.", "values": {"magnetic_order": "antiferromagnetic", "kind_of_order_is_decided_in_this_method": true, "net_moment_μB_per_formula_unit": 0.0, "site_moments_μB": {"U": [0.88, -0.88], "O1": [0.03, -0.03]}, "with_spin_orbit": {"sizes_of_spin_moments_μB": {"U": 0.81}}, "without_it_on_the_same_k_points": {"sizes_of_spin_moments_μB": {"U": 0.88}}, "list_of_orders": [{"order": "spins opposed in all of the U–U pairs at 3.58 Å, none at 6.47 Å, none at 6.51 Å and all at 7.45 Å", "energy_meV_per_magnetic_atom": -4.1}, {"order": "spins opposed in all of the U–U pairs at 3.58 Å, none at 6.47 Å, all at 6.51 Å and all at 7.45 Å", "energy_meV_per_magnetic_atom": -4.1}, {"order": "the ground state's order (spins opposed in all of the U–U pairs at 3.58 Å, all at 6.47 Å, all at 6.51 Å and none at 7.45 Å)", "energy_meV_per_magnetic_atom": -4.0}, {"order": "spins opposed in all of the U–U pairs at 3.58 Å, all at 6.47 Å, none at 6.51 Å and none at 7.45 Å", "energy_meV_per_magnetic_atom": -4.0}, {"order": "parallel spins", "energy_meV_per_magnetic_atom": 0}]}, "structure": {"cell": {"a": 6.566, "b": 7.454, "c": 6.217, "beta": 109.37}, "sites": [["K", "2e", 0, 0.1215, 0.25], ["K", "2e", 0, 0.6229, 0.25], ["K", "2f", 0.5, 0.3855, 0.25], ["U", "2f", 0.5, 0.8807, 0.25], ["O", "4g", 0.2913, 0.3128, 0.5605], ["O", "4g", 0.3185, 0.0898, 0.0052]], "relaxed_in": "r²SCAN+U (U = 1 eV on uranium)", "starting_structure": "a guess, made by putting other elements into another crystal's structure, and relaxing or resizing it with learned potentials"}, "ground_state": {"method": "r²SCAN+U", "program": "dft", "energy_above_hull_meV_per_atom": 0}, "notes_on_the_results": {"notes": ["By their coarse meshes of k-points, the list's energies can be several meV off.", "Learned potentials relaxed some other structures of this formula and put them higher, and DFT didn't calculate them, so one may still be lower.", "Spins are opposed in all of the U–U pairs at 3.58 Å. The spins form alternating (001) layers, 2.9 Å apart.", "This is the lowest state found from 13 collinear starts. The list's distances and energies, per U, are from rougher runs with fewer k-points, on the structure relaxed from parallel spins. With the full k-points, and relaxed only where that promised a gain, this state lies 4.0 meV per U below parallel spins. Relaxing this order promised next to no gain, so its structure is the one to which the parallel start relaxed. The list leaves out further states, from −2.0 up.", "The electrons with a U may settle in several states, and this is the lowest that a search found in this cell."]}}